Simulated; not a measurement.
{"formula": "LaSeF", "space_group": "P6_3/mmc", "property": "point defect", "of": {"defect": "Mg on La's site"}, "method": {"name": "r²SCAN supercell at one k-point, searched from several starting structures in PBEsol, corrected for its size, and set against HSE06's band edges", "program": "VASP 6.6.1, with our DFT code for the band edges and the permittivity, and pydefect 0.10.1 for the correction", "known_error": "Twenty-four acceptors' levels were 0.26 eV from measured ones on average, and mostly too deep, and localised holes were up to 0.8 eV too deep; formation energies were 0.5 eV off for Schottky and Frenkel pairs, nearly all in halides, and a like calculation of neutral oxygen vacancies was 0.8 eV off."}, "notes": ["Charges from +1 to −1 were calculated, in a supercell of 48 atoms whose images lie 11.0 Å apart. There, at one mean-value k-point, away from Γ, VASP relaxed nine defect structures with PBEsol, and then, with r²SCAN, the best at each charge that the defect held. A relaxation stops, often at its first step in the second functional, once it is predicted to gain under 4 meV more in the first or 8 meV in the second, and that gain is counted. One that runs out of steps may have up to 50 meV left. The size correction (after Kumagai and Oba) uses a static permittivity of 18 to 21 by axis.", "F₂ is taken as no richer than at 1000 K and 1 bar, and all else is at 0 K.", "The remaining notes are on the crystal's structure and ground state.", "The gap in r²SCAN is typically 20 to 30% too narrow, by our tests."], "caution": "Some of these results are doubtful; see the notes after them.", "structure": {"cell": {"a": 4.223, "c": 8.247}, "sites": [["La", "2c", "1/3", "2/3", 0.25], ["Se", "2a", 0, 0, 0], ["F", "2d", "1/3", "2/3", 0.75]], "relaxed_in": "r²SCAN", "starting_structure": "a calculated one from the Materials Project"}, "values": {"host_band_gap_eV": 2.63, "stable_charges": [0, -1], "further_charges_may_be_stable": true, "transition_levels": [{"charges": "0/-1", "above_valence_band_eV": 0.4, "below_conduction_band_eV": 2.22, "kind": "hole localised at the defect"}], "formation_energy_with_fermi_level_at_valence_band_top_eV": {"0": 2.9, "-1": 3.3}, "formation_energy_with_fermi_level_in_mid_gap_eV": 1.99, "growth_for_these_energies": {"favours_the_defect": "most", "chemical_potentials_from_elements_at_0_K_eV": {"Mg": -3.15, "La": -5.66}, "in_equilibrium_with": ["solid MgF₂ from the Materials Project", "solid LaSe₂ from the Materials Project"]}, "unpaired_electrons": {"0": 1, "-1": 0}, "capture_of_a_carrier": {"charge_before": 0, "captures": "electron", "zero_phonon_line_eV": 2.22, "relaxation_energy_eV": 0.55, "mean_phonon_energy_meV": 26, "huang_rhys_factor": 21.0, "classical_barrier_to_nonradiative_capture_eV": 1.28, "emission_peak_if_radiative_eV": 1.67, "emission_width_at_300_K_eV": 0.41}}, "ground_state": {"method": "r²SCAN", "program": "our DFT code", "energy_above_hull_meV_per_atom": 0, "magnetic_order": "none"}, "notes_on_the_results": {"notes": ["Aligned by the mean electrostatic potential, HSE06's valence-band top lies 0.30 eV below r²SCAN's, and its conduction-band bottom 0.17 eV above r²SCAN's, whose gap is 2.16 eV with the supercell's settings. Unless it is said below, a deep level stays put while those edges move, so its depth changes by that edge's shift.", "At the level (0/−1) the hole is localised on a single Se (one with 5 La and 1 Mg neighbours). Its energy is taken from the orbital that it empties, in the distorted cell with that orbital filled, since r²SCAN would spread it out, and moves with the valence-band top from r²SCAN to HSE06. It isn't known whether the defect can turn positive, since no starting structure put a second hole into the first one's distortion.", "At a charge of −1, it has 3 F at 2.14 to 2.24 Å and 3 Se at 2.87 to 2.91 Å, where La had 3 F at 2.44 Å and 6 Se at 3.19 Å (of which 3 Se are now 3.62 to 3.67 Å away), and lies 0.5 Å off the site. At a charge of 0 the defect has the localised hole. 61% of its orbital is on one Se, with 6% on one La nearby. The Se's bond to Mg, of 2.91 Å, lengthens by 0.74 Å, and its 5 bonds to La, of 3.16 to 3.21 Å, lengthen by between 0.01 and 0.12 Å.", "At a charge of 0 the defect can capture an electron from the conduction-band bottom, which frees 2.22 eV. The atoms then move, by 6.3 amu^½ Å in mass-weighted distance, and give 0.55 eV to phonons, so the emission peaks at 1.67 eV. Of that relaxation, 0.22 eV is the correction for the cell's size, mostly for the ions' polarisation beyond it. The motion and its forces are only those within the cell. By the forces that set off that motion, the phonons' mean energy is 26 meV, and so the Huang–Rhys factor is 21. That makes the band 0.28 eV wide at half its height in the cold, and 0.41 eV at 300 K. The two states' parabolas cross 1.3 eV up, which is the classical barrier to capture without light. Any error in HSE06's gap passes into these energies. Stiff modes rule the phonons' mean energy, so the Huang–Rhys factor is a lower bound. In our tests in GaN, this method's emission peaks were 0.15 to 0.9 eV too low.", "Much of the conduction-band bottom lies on La, whose 4f levels r²SCAN misplaces, so the defect's levels are less sure than usual.", "Only the nearest neighbours are listed, so longer bonds may be left out. HSE06 often makes so wide a gap too narrow, by a few tenths of an eV or, in the widest, by over 2 eV, so levels may lie further from one edge or both than is given, and one just inside the true gap may be missed. The edges' error also passes into the formation energies of charged states, and of those with a shallow or localised carrier.", "The remaining notes are on the crystal's structure and ground state.", "Only estimates put some other structures of this formula higher, so one may still be lower. They rest partly on a stored DFT result in our DFT code's r²SCAN+D4, shifted by a fit to the scale of our DFT code's r²SCAN, and partly on structures that a learned potential relaxed, and DFT didn't."]}, "run_times": {"this_property": ["Our DFT code, r²SCAN single point (6 atoms, 108 k-points): 6 s on 4 vCPUs (AMD EPYC).", "Our DFT code, HSE06 single point (6 atoms, 108 k-points): 20 s on 16 vCPUs (AMD EPYC).", "Our DFT code, r²SCAN single point with band energies (6 atoms, 196 k-points, bands at 4 k-points): 6 s on 4 vCPUs (AMD EPYC).", "Our DFT code, r²SCAN DFPT Γ-point phonons, permittivity and Born charges with their ground state (6 atoms, 196 k-points, further k-points of its own for the field's response): 24 s on 16 vCPUs (AMD EPYC).", "pydefect, finite-size charge corrections, 21 runs: 2 to 3 s each on 4 vCPUs (AMD EPYC), summing to 48 s.", "Its runs, timed or not, include those on the perfect crystal, and any on an element, but not those behind its hull of competing phases."]}}